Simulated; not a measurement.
{"formula": "SrTiO3", "space_group": "Pm-3m", "property": "the optical frequencies, with the atoms that move in each", "method": {"name": "lattice dynamics at Γ, starting from the crystal as relaxed in HSEsol", "program": "our DFT code", "run_in": "HSEsol", "as_run": ["Our DFT code calculated the vibrations at Γ by perturbation theory in HSEsol, for the relaxed crystal."], "in_general": "The harmonic frequencies at the zone centre of the primitive cell are calculated in the ground state's own method and magnetic order, for a metal or an insulator. They leave out the longitudinal shift, anharmonicity and the rest of the zone, so they can't show that a crystal is stable. Against 15 or more crystals' measurements, r²SCAN's and HSE06's highest frequency was typically 2 or 3% off, more if soft. Our DFT code gives the force constants, or VASP the forces on displaced atoms, from which our own scripts take them. The scripts impose the crystal's symmetry and the acoustic sum rule, and find the modes."}, "notes": ["Our DFT code calculated the vibrations at Γ by perturbation theory in HSEsol, for the relaxed crystal."], "caution": "Some of these results are doubtful; see the notes after them.", "structure": {"cell": {"a": 3.864}, "sites": [["Sr", "1a", 0, 0, 0], ["Ti", "1b", 0.5, 0.5, 0.5], ["O", "3c", 0, 0.5, 0.5]], "relaxed_in": "HSEsol", "starting_structure": "a measured one from the Crystallography Open Database"}, "values": {"lowest_optical_vibration_at_Γ_in_cm⁻¹": -30, "highest_vibration_at_Γ_without_the_longitudinal_shift_in_cm⁻¹": 554}, "notes_on_the_results": {"notes": ["Optical vibrations at Γ in cm⁻¹, each with the element that has the largest share of its kinetic energy: 30i (×3, 71% O), 169 (×3, 52% Ti), 254 (×3, 100% O), 554 (×3, 100% O). In a polar crystal these are the transverse frequencies.", "The lowest frequency is too near zero to tell whether the crystal would distort, since for such a vibration a real one under 47 cm⁻¹ can't be told from an imaginary one.", "With an imaginary vibration, no element's frequency in step with its copies is given, nor the root mean square of all."], "on_the_method": {"caveats": ["The lowest frequency is too near zero to tell whether the crystal would distort, since for such a vibration a real one under 47 cm⁻¹ can't be told from an imaginary one."]}}, "run_times": {"this_calculation": ["Our DFT code, HSEsol DFPT Γ-point phonons with their ground state (5 atoms, 256 k-points): 2.1 min on 16 vCPUs (Intel Xeon)."]}}